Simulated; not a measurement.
{"formula": "Ba2Sn", "space_group": "Pnma", "property": "point defect", "of": {"defect": "interstitial Ba"}, "method": {"name": "r²SCAN supercell at one k-point, searched from several starting structures in PBEsol, corrected for its size, and set against HSE06's band edges", "program": "VASP 6.6.1, with our DFT code for the band edges and the permittivity, and pydefect 0.10.1 for the correction"}, "notes": ["Charges from +2 to −2 were calculated, in a supercell of 48 atoms whose images lie 13.8 Å apart. There, at one mean-value k-point, away from Γ, VASP relaxed 16 defect structures with PBEsol, and then, with r²SCAN, the best at each charge that the defect held. A relaxation stops, often at its first step in the second functional, once it is predicted to gain under 4 meV more in the first or 8 meV in the second, and that gain is counted. One that runs out of steps may have up to 50 meV left. The size correction (after Kumagai and Oba) uses a static permittivity of 23 to 30 by axis, from our DFT code's perturbation theory with r²SCAN. That functional gives this crystal a direct gap of only 0.25 eV, so the permittivity is a rough one, from a coarse k-mesh that avoids the points of high symmetry.", "Only its likeliest places were calculated, so a lower one may have been missed. Only the nearest neighbours are listed, so longer bonds may be left out."], "caution": "Some of these results are doubtful; see the notes after them.", "structure": {"cell": {"a": 8.816, "b": 5.672, "c": 10.656}, "sites": [["Ba", "4c", 0.0202, 0.25, 0.178], ["Ba", "4c", 0.1533, 0.25, 0.5795], ["Sn", "4c", 0.2491, 0.25, 0.8975]], "relaxed_in": "r²SCAN", "starting_structure": "a calculated one from the Materials Project"}, "values": {"host_band_gap_eV": 0.36, "stable_charges": [2, 1, 0], "transition_levels": [{"charges": "+2/+1", "above_valence_band_eV": 0.34, "below_conduction_band_eV": 0.02, "kind": "shallow donor"}, {"charges": "+1/0", "above_valence_band_eV": 0.36, "below_conduction_band_eV": 0.01, "kind": "shallow donor"}], "formation_energy_with_fermi_level_at_valence_band_top_eV": {"+2": 0.88, "+1": 1.23, "0": 1.59}, "formation_energy_with_fermi_level_in_mid_gap_eV": 1.25, "growth_for_these_energies": {"favours_the_defect": "most", "chemical_potentials_from_elements_at_0_K_eV": {"Ba": 0.0}, "in_equilibrium_with": ["elemental Ba"]}, "opposite_growth": {"chemical_potentials_from_elements_at_0_K_eV": {"Ba": -0.6}, "in_equilibrium_with": ["solid Ba₃Sn₂ from the Materials Project"], "adds_to_formation_energy_eV": 0.6}}, "ground_state": {"method": "r²SCAN", "program": "our DFT code", "energy_above_hull_meV_per_atom": 0, "magnetic_order": "none"}, "notes_on_the_results": {"notes": ["Aligned by the mean electrostatic potential, HSE06's valence-band top lies 0.15 eV below r²SCAN's, and its conduction-band bottom 0.01 eV below r²SCAN's, whose gap is 0.22 eV with the supercell's settings. These values leave out spin–orbit coupling, which hardly changes the ground state's gap. Unless it is said below, a deep level stays put while those edges move, so its depth changes by that edge's shift.", "The level (+2/+1) is shallow: no deeper state of its electron was found by a search that began in PBEsol, and a hydrogen-like model with a calculated band mass of 0.27 free-electron masses binds it by roughly 0.021 eV. The level (+1/0) is shallow: no deeper state of its electron was found by a search that began in PBEsol, and a hydrogen-like model with a calculated band mass of 0.27 free-electron masses binds it by under 0.01 eV.", "At a charge of +2, it has 4 Ba at 3.24 to 3.58 Å and 4 Sn at 3.33 to 3.57 Å, and one Ba atom has moved 0.9 Å away from it.", "With the Fermi level at the valence-band top, the formation energy is 2.87 eV at a charge of −1 and 3.58 eV at −2. By these runs those charges are never stable, and in a larger cell the defect may not keep them.", "The remaining notes are on the crystal's structure and ground state.", "In r²SCAN, a gap as narrow as this crystal's is often half the real one, or less."], "on_the_method": {"known_error": "This sort of defect wasn't checked systematically, but donors' levels deeper than 0.1 eV were 0.4 eV from measured ones on average, and anion vacancies' 0.6 eV; formation energies were 0.5 eV off for Schottky and Frenkel pairs, nearly all in halides, and a like calculation of neutral oxygen vacancies was 0.8 eV off."}}, "run_times": {"this_property": ["Our DFT code, r²SCAN single point, 2 runs (12 atoms): 11 s (24 k-points) and 22 s (90 k-points) on 4 vCPUs (AMD EPYC).", "Our DFT code, HSE06 single point with band energies, 2 runs (12 atoms, 45 k-points): 2.4 min (bands at 3 k-points) and 3.1 min (bands at 7 k-points) on 32 vCPUs (AMD EPYC).", "Our DFT code, r²SCAN single point with band energies (12 atoms, 54 k-points, bands at 4 k-points): 16 s on 4 vCPUs (AMD EPYC).", "Our DFT code, r²SCAN DFPT permittivity and Born charges with their ground state (12 atoms, 16 k-points): 3.3 min on 16 vCPUs (AMD EPYC).", "Our DFT code, r²SCAN DFPT Γ-point phonons with their ground state (12 atoms, 16 k-points): 5.2 min on 16 vCPUs (AMD EPYC).", "pydefect, finite-size charge corrections, 15 runs: 2 to 3 s each on 4 vCPUs, summing to 33 s.", "Its runs, timed or not, include those on the perfect crystal, and any on an element, but not those behind its hull of competing phases."]}}